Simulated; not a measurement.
{"formula": "Ca2MgZn7", "space_group": "P-4m2", "property": "electric field gradients and quadrupole couplings", "method": {"name": "r²SCAN", "program": "dft", "known_error": "In our tests on 74 crystals, 83 quadrupole couplings of various elements lay typically 10% from the measured ones, and within 25% four times in five, though small ones can be far off."}, "notes": ["The gradients are for atoms at rest. Vzz is the tensor's principal value of largest size. A coupling is the size of eQVzz/h, for the isotope's tabulated quadrupole moment Q (Stone, IAEA, INDC(NDS)-0833, 2021). A site's number counts its element's sites in the structure's order."], "caution": "Some of these results are doubtful; see the notes after them.", "structure": {"cell": {"a": 4.16, "c": 11.177}, "sites": [["Ca", "2g", 0, 0.5, 0.2643], ["Mg", "1a", 0, 0, 0], ["Zn", "1b", 0.5, 0.5, 0], ["Zn", "1c", 0.5, 0.5, 0.5], ["Zn", "1d", 0, 0, 0.5], ["Zn", "2g", 0, 0.5, 0.6284], ["Zn", "2g", 0, 0.5, 0.8493]], "relaxed_in": "r²SCAN", "starting_structure": "a calculated one from the Alexandria database"}, "values": {"sites": {"Ca": {"Vzz_1e21_V_per_m2": 1.21, "asymmetry": 0.42, "isotope": "43Ca", "quadrupole_coupling_size_MHz": 1.19, "highest_NQR_line_MHz": 0.251}, "Mg": {"Vzz_1e21_V_per_m2": -0.6, "asymmetry": 0.0, "isotope": "25Mg", "quadrupole_coupling_size_MHz": 2.87, "highest_NQR_line_MHz": 0.86}, "Zn1": {"Vzz_1e21_V_per_m2": -1.67, "asymmetry": 0.0, "Vzz_axis": "along c", "isotope": "67Zn", "quadrupole_coupling_size_MHz": 4.91, "highest_NQR_line_MHz": 1.47}, "Zn2": {"Vzz_1e21_V_per_m2": -0.8, "asymmetry": 0.0, "Vzz_axis": "along c", "isotope": "67Zn", "quadrupole_coupling_size_MHz": 2.35, "highest_NQR_line_MHz": 0.705}, "Zn3": {"Vzz_1e21_V_per_m2": -0.58, "asymmetry": 0.0, "Vzz_axis": "along c", "isotope": "67Zn", "quadrupole_coupling_size_MHz": 1.71, "highest_NQR_line_MHz": 0.514}, "Zn4": {"Vzz_1e21_V_per_m2": -0.81, "asymmetry": 0.11, "Vzz_axis": "along c (towards a neighbouring Zn)", "isotope": "67Zn", "quadrupole_coupling_size_MHz": 2.38, "highest_NQR_line_MHz": 0.712}, "Zn5": {"Vzz_1e21_V_per_m2": -2.73, "asymmetry": 0.26, "Vzz_axis": "along c (towards a neighbouring Zn)", "isotope": "67Zn", "quadrupole_coupling_size_MHz": 8.04, "highest_NQR_line_MHz": 2.38}}}, "ground_state": {"method": "r²SCAN", "program": "dft", "energy_above_hull_meV_per_atom": 53, "magnetic_order": "none"}, "notes_on_the_results": {"notes": ["At Zn2, a coarser mesh of k-points changes the gradient by 6%.", "At Zn3, a coarser mesh of k-points changes the gradient by 5%.", "At Zn4, a coarser mesh of k-points changes the gradient by 16%.", "At Ca and Mg, a coarser mesh of k-points may change the gradient by up to a quarter, or by 0.04 × 10²¹ V/m² where it is small."]}, "run_times": {"this_property": ["r²SCAN single point with electric field gradients (10 atoms, 1,960 k-points): 27 s on 16 vCPUs (AMD EPYC).", "r²SCAN single point with electric field gradients (10 atoms, 968 k-points): 48 s on 4 vCPUs (AMD EPYC).", "Together these used 10 vCPU-minutes."]}}